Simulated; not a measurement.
{"formula": "LiAc2TaS6", "space_group": "R-3", "property": "band gap", "method": {"name": "HSE06, without phonons or spin–orbit coupling, but for the values that name the coupling", "program": "dft", "known_error": "In our tests on 150 semiconductors to which it gave 1 to 4 eV, HSE06 missed the measured gap by 0.3 eV on average, and was up to about 1 eV too narrow in ionic ones."}, "notes": ["The change that spin–orbit coupling makes to the gap is from HSE06 made self-consistent with it.", "Coordinates of k are in the reciprocal axes of the conventional cell."], "values": {"band_gap_eV": 1.72, "gap_type": "indirect", "valence_top_at": "Γ", "conduction_bottom_at": "zone-boundary point k = (0, 0.5, 1)", "least_direct_gap_eV": 1.79, "least_direct_gap_at": "Γ", "band_gap_with_spin_orbit_eV": 1.7, "least_direct_gap_with_spin_orbit_eV": 1.75}, "structure": {"cell": {"a": 6.993, "c": 15.936}, "sites": [["Li", "3a", 0, 0, 0], ["Ac", "6c", 0, 0, 0.2468], ["Ta", "3b", 0, 0, 0.5], ["S", "18f", 0.0123, 0.4285, 0.2521]], "relaxed_in": "r²SCAN", "starting_structure": "a calculated one from the Alexandria database"}, "ground_state": {"method": "r²SCAN", "program": "dft", "energy_above_hull_meV_per_atom": 10, "band_gap_eV": 1.21, "band_gap_with_spin_orbit_eV": 1.18, "magnetic_order": "none"}, "run_times": {"this_property": ["HSE06 single point (10 atoms, 4×4×4 k-mesh): 8 s on 16 vCPUs (AMD EPYC).", "HSE06 single point with band energies (10 atoms, 3×3×3 k-mesh, bands at 1 k-point): 14 s on 16 vCPUs (Intel Xeon).", "HSE06+SOC single point with band energies (10 atoms, 3×3×3 k-mesh, bands at 1 k-point): 3.1 min on 32 vCPUs (Intel Xeon).", "Together these used 1.8 vCPU-hours."]}}